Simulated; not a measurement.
{"formula": "Pt2PdAl", "space_group": "Fmmm", "property": "orbital make-up of the electronic states", "method": {"name": "r²SCAN, with Löwdin's projections of the states", "program": "our DFT code", "known_error": "In our tests on 61 crystals, our DFT code and VASP agreed within 0.05 eV on a centre and 1 point on a share nine times in ten, but another choice of orbitals often changes a share by 10 to 60% of itself, and typically moves a centre by 0.1 eV, or by 0.3 for an early metal's d and 0.7 for a metal's p."}, "notes": ["Our DFT code projects the states on free atoms' orbitals, made orthogonal by Löwdin's method, and our own script averages over energy, so counts and shares are approximate.", "A shell's centre is the mean energy of the middle 80% of its filled states, over all its element's atoms, and its marks are the means around their 10% and 90% points. Its count includes its share of the bonds, so a formally empty shell has one too.", "Energies are from the Fermi level, and states are counted down to −12 eV, or −17 for Al 3p. A shell may have gaps between its marks, so its centre is a mean and needn't be a level. Weight in a distant band can pull a mark far out, and the centre too.", "Densities of states are of both spins, and are converged to about 5%, except beside narrow peaks and in dips. Those at the Fermi level are averaged over about 0.1 eV, so beside a steep edge they take in its tail.", "The rest of the states lies in shells that aren't named, such as most elements' outer s, or in no orbital, as between the atoms. Most metals' empty p shells aren't projected on, so their neighbours' counts and shares take in part of that weight.", "These states are calculated without spin–orbit coupling, which would split Pt 5d."], "values": {"filled_shells": {"Pt 5d": {"electrons_per_atom": 9.0, "centre_eV": -3.3, "lower_mark_eV": -5.7, "upper_mark_eV": -0.9}, "Pd 4d": {"electrons_per_atom": 9.3, "centre_eV": -3.16, "lower_mark_eV": -5.5, "upper_mark_eV": -1.0}, "Al 3p": {"electrons_per_atom": 2.0, "centre_eV": -4.53, "lower_mark_eV": -7.3, "upper_mark_eV": -1.4}}, "states_at_the_fermi_level_per_eV_per_atom": 0.52, "mean_states_per_eV_per_atom_in_ranges_from_the_fermi_level": {"−1.5 to 0 eV": 0.95, "−0.3 to 0 eV": 0.55, "0 to 0.3 eV": 0.45, "0 to 1.5 eV": 0.26}, "shares_at_the_fermi_level_percent": {"Pt 5d": 54, "Pd 4d": 27, "Al 3p": 6, "the rest": 13}, "states_at_the_fermi_level_per_eV_per_atom_of_its_element": {"Pt 5d": 0.56, "Pd 4d": 0.57, "Al 3p": 0.12}}, "structure": {"cell": {"a": 7.648, "b": 7.71, "c": 7.958}, "sites": [["Pt", "8f", 0.25, 0.25, 0.25], ["Pt", "8h", 0, 0.2044, 0], ["Pd", "8g", 0.2987, 0, 0], ["Al", "8i", 0, 0, 0.2477]], "relaxed_in": "r²SCAN", "starting_structure": "a calculated one from the Alexandria database"}, "ground_state": {"method": "r²SCAN", "program": "our DFT code", "energy_above_hull_meV_per_atom": 3, "magnetic_order": "none"}, "notes_on_the_results": {"notes": ["Within 1.5 eV of the Fermi level the density of states, per eV and atom and averaged over about 0.1 eV, is highest (1.36) at −1.25 eV. Within 1.5 eV of the Fermi level it is lowest (0.13) at +0.80 eV."]}, "run_times": {"this_property": ["Our DFT code, r²SCAN single point with density of states (8 atoms, 9×9×9 k-mesh, 17×17×17 k-mesh for the density of states): 26 s on 16 vCPUs (AMD EPYC)."]}}